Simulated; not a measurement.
{"formula": "LiTl2AlF6", "space_group": "Fm-3m", "property": "electric field gradients and quadrupole couplings", "method": {"name": "r²SCAN", "program": "dft", "known_error": "In our tests on 74 crystals, 83 quadrupole couplings of various elements lay typically 10% from the measured ones, and within 25% four times in five, though small ones can be far off."}, "notes": ["The gradients are for atoms at rest. Vzz is the tensor's principal value of largest size.", "Spin–orbit coupling is left out, which can move the gradients at and beside Tl. In our tests it moved some heavy elements' by next to nothing, and Bi's in Bi₂Se₃ by over half.", "The remaining notes are on the crystal's structure and ground state.", "Without spin–orbit coupling, the gap in r²SCAN of a halide of Tl or Pb is typically about 10% too narrow.", "With spin–orbit coupling a gap in r²SCAN is usually too narrow, so it needn't be nearer the real one than the gap without."], "caution": "The crystal's structure or ground state is in some doubt; see the notes after the results.", "values": {"sites": {"Li": {"Vzz_1e21_V_per_m2": 0.0}, "Tl": {"Vzz_1e21_V_per_m2": 0.0}, "Al": {"Vzz_1e21_V_per_m2": 0.0}, "F": {"Vzz_1e21_V_per_m2": 6.94, "asymmetry": 0.0, "Vzz_axis": "along ⟨100⟩ (towards a neighbouring Al)"}}}, "structure": {"cell": {"a": 8.141}, "sites": [["Li", "4a", 0, 0, 0], ["Tl", "8c", 0.25, 0.25, 0.25], ["Al", "4b", 0.5, 0.5, 0.5], ["F", "24e", 0.2745, 0, 0]], "relaxed_in": "r²SCAN", "starting_structure": "a calculated one from the Alexandria database"}, "ground_state": {"method": "r²SCAN", "program": "dft", "energy_above_hull_meV_per_atom": 21, "magnetic_order": "none"}, "notes_on_the_results": {"notes": ["Among the atoms of F, Vzz lies along 3 different directions.", "By Löwdin's projections, F's p orbital along the axis of Vzz holds 1.85 electrons, and the two across it 1.91 each on average. These counts move charge from anions to cations, so they compare only between sites with like neighbours, and to about 0.03 electron. In our tests an imbalance of under 0.2 electron followed the gradient poorly.", "The remaining notes are on the crystal's structure and ground state.", "The crystal lies 21 meV per atom above another structure of this formula, one from our own calculations in space group R-3m."]}, "run_times": {"this_property": ["r²SCAN single point with electric field gradients (10 atoms, 7×7×7 k-mesh): 6 s on 4 vCPUs (Intel Xeon).", "r²SCAN single point (10 atoms, 7×7×7 k-mesh): 12 s on 4 vCPUs (Intel Xeon).", "Together these used 72 vCPU-seconds."]}}